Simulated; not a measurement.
{"formula": "NiAu2Zn", "space_group": "P4mm", "property": "optical response and colour of a metal", "method": {"name": "r²SCAN", "program": "dft", "known_error": "In our tests on 21 metals, its reflectance near 633 nm missed the measured one by 4 percentage points in the median, but by 19 to 28 in copper, TiN and AuAl₂, and in an earlier test by 38 in VN."}, "notes": ["The spectrum is that of independent particles, without local fields or spin–orbit coupling. The free electrons' damping isn't calculated, but taken as 0.1 eV. The transitions between bands are smeared by 0.1 eV, and their lifetimes, which would smooth peaks and dips, are left out.", "A reflectance is a flat surface's at normal incidence, and the colour is that of its mirror reflection in daylight. They and ε are means over polarisations. The film is free-standing and has that mean ε, and the sunlight is AM1.5G. The sphere is far smaller than the wavelength, and a value for a range is a mean over photon energy.", "r²SCAN puts the filled d bands of Au too high, so any transitions from them begin too low, in a true metal by some tenths of an eV.", "The lowest plasmon is taken as the first energy at which ε₁ rises through zero with an ε₂ under 2, or under 5 if that zero is sharp."], "values": {"unscreened_plasma_energy_of_free_electrons_eV": 6.5, "least_unscreened_plasma_energy_over_polarisations_eV": 6.23, "polarisation_of_plasmon_and_onset": "along c", "lowest_plasmon_eV": null, "interband_onset_eV": null, "reflectance_percent": {"450 nm": 54, "550 nm": 59, "633 nm": 62, "650 nm": 62}, "permittivity_at_633_nm": {"ε1": -7.3, "ε2": 15}, "interband_ε2": {"0.5 eV": 90, "0.75 eV": 33, "1 eV": 23, "1.25 eV": 18, "1.5 eV": 15, "2 eV": 14, "3 eV": 8.7, "5 eV": 6.7}, "plasmonic_quality_−ε1/ε2_at_633_nm": 0.5, "colour_CIELAB": {"L*": 81, "a*": 0, "b*": 5, "C*": 5}, "sunlight_absorbed_by_an_opaque_piece_percent": 31, "daylight_through_a_10_nm_film_percent": 30, "width_of_hyperbolic_range_eV": 0.0, "absorption_of_a_small_sphere_in_water_um2_per_um3": {"400 to 700 nm": 23, "700 to 1350 nm": 4.5}, "mean_interband_ε2_from_800_to_2500_nm": 30}, "structure": {"cell": {"a": 2.907, "c": 6.929}, "sites": [["Ni", "1a", 0, 0, 0], ["Au", "1a", 0, 0, 0.4504], ["Au", "1b", 0.5, 0.5, 0.7563], ["Zn", "1b", 0.5, 0.5, 0.194]], "relaxed_in": "r²SCAN", "starting_structure": "a calculated one from the Alexandria database"}, "ground_state": {"method": "r²SCAN", "program": "dft", "energy_above_hull_meV_per_atom": 50, "magnetic_order": "none"}, "notes_on_the_results": {"notes": ["The free electrons' plasma energy is 6.50 eV (6.2 across c and 7.0 along c). The plasmon is given for light polarised along c, where the crystal conducts best. That polarisation's ε₁ first rises through zero at 4.35 eV, but with an ε₂ of 6.5 that is too damped to count as a plasmon. That polarisation has no plasmon up to 24 eV.", "For light polarised along c, the ε₂ of the transitions between bands is already over 1 at 0.3 eV, the lowest energy that is looked at, so no onset is given.", "At 633 nm, depending on the polarisation, it reflects 64% across c and 57% along c, a contrast of 6 points by the unrounded values.", "The absorption of a small sphere of it in water has no strong, clear peak between 0.5 and 5 eV, but rises to 68 μm² per μm³ by 5 eV. The sphere's plasmon needs ε₁ near −3.5 and a small ε₂.", "The remaining notes are on the crystal's structure and ground state.", "Another structure of this formula, one built by analogy in space group P4/mmm, lies 29 meV per atom below the crystal."]}, "run_times": {"this_property": ["r²SCAN single point with independent-particle optics (4 atoms, 968 k-points, 484-point k-mesh for the optics, 60 bands, k·p interpolation between the k-points): 50 s on 4 vCPUs (Intel Xeon)."]}}